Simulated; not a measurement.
{"material": "monolayer GaS on Mo(111)", "family": "contacts to monolayer semiconductors", "design": {"channel": "GaS", "contact": "Mo", "face": "(111)"}, "system": "monolayer GaS on Mo(111)", "channel": "GaS", "contact": "Mo", "contact_structure": "bcc", "contact_face": "(111)", "method": "One unstrained sheet on a slab of the contact, relaxed in r²SCAN+rVV10 by our DFT code, with 0.1 eV of Gaussian smearing, from a structure that the learned potential PET-MAD had chosen and relaxed. The Fermi level and the electrostatic potential are from r²SCAN+rVV10 single points in our DFT code. The work of separation is from r²SCAN+rVV10 single points on the whole and its two parts, in our DFT code. The free sheet's HSE06 band edges, from our DFT code, with corrections for spin–orbit coupling and the k-mesh from r²SCAN+rVV10 in VASP 6.6.1 (our patched build), are placed by the electrostatic potential at the sheet's innermost atoms. The values are the cells' weighted mean. The sheet can shift the work function even of this contact's underside, so that is taken from a single point on each bare slab, with the contact's atoms left in place, in r²SCAN+rVV10 in our DFT code. The change in the vacuum level is counted from that bare underside too, so it includes any change that the sheet makes by moving the contact's top atoms.", "check_against_measurements": {"summary": "Against published spectra of 18 monolayers on clean conductors (such as those of Bruix et al.), hole barriers were 0.20 eV off (root mean square, and 0.64 at worst), and the change from one channel to another 0.13 eV off, while three monolayer transistors' electron barriers (Xing et al. and Liu et al.) were 0.16 to 0.63 eV under the calculated ones. The change from one contact to another is much less sure: in those spectra it was 0.23 eV off, no better than predicting no change (0.20), and in devices, mostly of thicker flakes that were calculated as one sheet, it was 0.34 eV off against 0.42, a gain that rests on one laboratory's series, with only 5 of 14 large calculated changes measured at half their size or more. One more measured contact gave no result, as its relaxation didn't settle. A later comparison, with one spectrum each of MoSSe, WSSe, PtTe₂, phosphorene, arsenene and PbI₂ (such as that of Sakano et al.), was worse: their hole barriers were 0.38 eV off (0.73 for phosphorene), and a change of channel 0.41 eV, against 0.73 for predicting none. Beyond those, only the dichalcogenides of Mo and W, PtSe₂, InSe and GaSe were compared. The other properties, the metallic compounds and most of the other contacts weren't.", "properties": {"electron barrier": {"bar": "missed, with an error of 0.23 eV in a change of contact in spectra, against 0.20 for predicting no change, though it met the bar in devices and, over all the spectra, for a change of channel", "least_change_taken_as_resolved": "0.45 eV"}, "hole barrier": {"bar": "missed, with an error of 0.23 eV in a change of contact in spectra, against 0.20 for predicting no change, though it met the bar in devices and, over all the spectra, for a change of channel", "least_change_taken_as_resolved": "0.45 eV"}}, "failed": {"a barrier's change between two contacts, against spectra": "an error in a change of 0.23 eV, against a bar of 0.40 and 0.20 for predicting no change, though it beat that against devices"}}, "limits": "This is an ideal, clean and static contact to an undoped sheet, unlike a metal that is evaporated straight onto one. The free sheet's edges are moved rigidly, which leaves out the contact's screening of the gap and the mixing of their states. Barriers read from transistors can be far lower. Only pure Fe, Co and Ni have spin, and no charge density wave is looked for, though a contact's free top layer can relax into one. A thin slab's work function and the change in its vacuum level swing with its thickness, and the sheet can settle differently on each slab. Here the two slabs' changes are 0.21 eV apart (5.3% of the work function).", "caution": "Some of these results are doubtful; see the notes after them.", "definitions": "The electron barrier is the sheet's conduction edge less the Fermi level, and the hole barrier the Fermi level less its valence edge. The spacing is between the two facing planes of atoms. The work of separation parts the two without letting either relax.", "free_sheet": {"structure": "GaSe type", "lattice_A": [3.576, 3.576], "ionisation_energy_eV": 6.808, "electron_affinity_eV": 3.534}, "values": {"electron_barrier_eV": 1.093, "hole_barrier_eV": 2.181, "work_function_of_slab_underside_eV": 4.017, "vacuum_level_change_on_adding_sheet_eV": 0.579, "rigid_work_of_separation_J_per_m2": 2.81, "spacing_between_outer_planes_A": 1.858}, "cells": [{"contact_thickness": "9 planes", "contact_strains": [-0.0333, -0.0333], "area_A2": 143.96, "weight": 0.5, "values": {"electron_barrier_eV": 1.104, "hole_barrier_eV": 2.17, "work_function_of_slab_underside_eV": 3.935, "vacuum_level_change_on_adding_sheet_eV": 0.685, "rigid_work_of_separation_J_per_m2": 3.025, "spacing_between_outer_planes_A": 1.844}, "largest_force_eV_per_A": 0.054, "structure_from_learned_potential": {"cell_A": [[-3.576, 12.387, 0.0], [-8.94, -9.291, 0.0], [0.0, 0.0, 28.113]], "symbols": ["Ga", "Ga", "S", "S", "Ga", "Ga", "S", "S", "Ga", "Ga", "S", "S", "Ga", "Ga", "S", "S", "Ga", "Ga", "S", "S", "Ga", "Ga", "S", "S", "Ga", "Ga", "S", "S", "Ga", "Ga", "S", "S", "Ga", "Ga", "S", "S", "Ga", "Ga", "S", "S", "Ga", "Ga", "S", "S", "Ga", "Ga", "S", "S", "Ga", "Ga", "S", "S", "Mo", "Mo", "Mo", "Mo", "Mo", "Mo", "Mo", "Mo", "Mo", "Mo", "Mo", "Mo", "Mo", "Mo", "Mo", "Mo", "Mo", "Mo", "Mo", "Mo", "Mo", "Mo", "Mo", "Mo", "Mo", "Mo", "Mo", "Mo", "Mo", "Mo", "Mo", "Mo", "Mo", "Mo", "Mo", "Mo", "Mo", "Mo", "Mo", "Mo", "Mo", "Mo", "Mo", "Mo", "Mo", "Mo", "Mo", "Mo", "Mo", "Mo", "Mo", "Mo", "Mo", "Mo", "Mo", "Mo", "Mo", "Mo", "Mo", "Mo", "Mo", "Mo", "Mo", "Mo", "Mo", "Mo", "Mo", "Mo", "Mo", "Mo", "Mo", "Mo", "Mo", "Mo", "Mo", "Mo", "Mo", "Mo", "Mo", "Mo", "Mo"], "positions_A": [[-11.656, -0.37, 19.656], [-12.285, -0.009, 17.219], [-11.79, 1.635, 20.933], [-11.399, 1.599, 15.662], [-13.657, 2.704, 19.962], [-13.812, 2.242, 17.553], [-13.598, 4.749, 21.113], [-13.44, 4.321, 16.378], [-15.244, 5.762, 19.819], [-15.277, 5.531, 17.327], [-15.317, 7.849, 20.799], [-15.585, 7.15, 15.642], [-10.061, 2.663, 19.825], [-10.09, 2.608, 17.348], [-9.894, 4.74, 20.846], [-10.083, 4.812, 16.4], [-11.82, 5.739, 20.002], [-11.925, 5.616, 17.578], [-11.715, 7.789, 21.089], [-12.188, 7.601, 16.404], [-13.407, 8.949, 19.943], [-13.604, 9.152, 17.525], [-13.614, 11.001, 21.057], [-13.118, 10.656, 15.716], [-8.108, 5.78, 19.701], [-8.132, 5.842, 17.215], [-8.113, 7.823, 20.763], [-8.522, 7.776, 15.783], [-10.019, 8.716, 19.818], [-10.161, 8.562, 17.331], [-10.009, 10.829, 20.883], [-10.016, 10.748, 16.535], [-11.836, 11.922, 19.941], [-11.927, 11.685, 17.506], [-11.775, 14.056, 20.875], [-11.798, 13.821, 16.543], [-4.548, 5.703, 19.51], [-3.5, 5.792, 17.258], [-4.583, 7.811, 20.557], [-4.566, 7.172, 15.665], [-6.397, 8.88, 19.521], [-5.906, 9.015, 17.007], [-6.428, 10.776, 21.002], [-6.69, 11.315, 15.697], [-8.147, 11.842, 19.936], [-8.162, 11.77, 17.495], [-8.175, 14.01, 20.822], [-8.351, 13.884, 16.547], [-9.981, 15.094, 19.833], [-10.089, 15.128, 17.412], [-9.889, 17.179, 20.794], [-10.466, 16.81, 15.823], [-2.472, 8.33, 14.343], [-5.247, 5.189, 14.244], [-1.068, 4.153, 14.22], [-8.282, 2.042, 14.179], [-4.22, 0.942, 14.209], [-0.056, 0.099, 14.214], [-7.21, -1.975, 14.218], [-6.634, 9.221, 14.394], [-9.627, 6.126, 14.201], [-10.686, 1.377, 13.36], [-4.788, 7.594, 13.308], [-9.589, -2.746, 13.392], [-7.73, 4.489, 13.411], [-3.582, 3.392, 13.361], [-8.35, -6.882, 13.307], [-6.552, 0.344, 13.344], [-2.36, -0.721, 13.37], [-5.384, -3.763, 13.399], [-10.132, 3.785, 12.459], [-4.172, 9.979, 12.459], [-8.94, -0.344, 12.459], [-7.152, 6.882, 12.459], [-2.98, 5.85, 12.459], [-7.748, -4.473, 12.459], [-5.96, 2.753, 12.459], [-1.788, 1.72, 12.459], [-4.768, -1.376, 12.459], [-5.96, -6.194, 11.504], [-8.94, -9.29, 11.504], [-8.344, 2.065, 11.504], [-2.98, -3.097, 11.504], [-2.384, 8.258, 11.504], [-7.152, -2.065, 11.504], [-5.364, 5.161, 11.504], [-1.192, 4.129, 11.504], [-4.172, 1.032, 11.504], [-5.364, -3.785, 10.548], [-8.344, -6.882, 10.548], [-7.748, 4.473, 10.548], [-2.384, -0.688, 10.548], [-10.728, 1.376, 10.548], [-6.556, 0.344, 10.548], [-4.768, 7.57, 10.548], [-9.536, -2.753, 10.548], [-3.576, 3.441, 10.548], [-4.768, -1.376, 9.595], [-7.748, -4.473, 9.595], [-7.152, 6.882, 9.595], [-1.788, 1.72, 9.595], [-10.132, 3.785, 9.595], [-5.96, 2.753, 9.595], [-4.172, 9.979, 9.595], [-8.94, -0.344, 9.595], [-2.98, 5.85, 9.595], [-4.172, 1.032, 8.588], [-7.152, -2.065, 8.588], [-2.98, -3.097, 8.588], [-1.192, 4.129, 8.588], [-5.96, -6.194, 8.588], [-5.364, 5.161, 8.588], [0.0, 0.0, 8.588], [-8.344, 2.065, 8.588], [-2.384, 8.258, 8.588], [-3.576, 3.441, 7.756], [-6.556, 0.344, 7.756], [-2.384, -0.688, 7.756], [-9.536, -2.753, 7.756], [-5.364, -3.785, 7.756], [-4.768, 7.57, 7.756], [-8.344, -6.882, 7.756], [-7.748, 4.473, 7.756], [-10.728, 1.376, 7.756], [-2.98, 5.85, 7.0], [-5.96, 2.753, 7.0], [-1.788, 1.72, 7.0], [-8.94, -0.344, 7.0], [-4.768, -1.376, 7.0], [-4.172, 9.979, 7.0], [-7.748, -4.473, 7.0], [-7.152, 6.882, 7.0], [-10.132, 3.785, 7.0]]}, "structure_after_dft": {"cell_A": [[-3.576, 12.387, 0.0], [-8.94, -9.291, 0.0], [0.0, 0.0, 28.113]], "symbols": ["Ga", "Ga", "S", "S", "Ga", "Ga", "S", "S", "Ga", "Ga", "S", "S", "Ga", "Ga", "S", "S", "Ga", "Ga", "S", "S", "Ga", "Ga", "S", "S", "Ga", "Ga", "S", "S", "Ga", "Ga", "S", "S", "Ga", "Ga", "S", "S", "Ga", "Ga", "S", "S", "Ga", "Ga", "S", "S", "Ga", "Ga", "S", "S", "Ga", "Ga", "S", "S", "Mo", "Mo", "Mo", "Mo", "Mo", "Mo", "Mo", "Mo", "Mo", "Mo", "Mo", "Mo", "Mo", "Mo", "Mo", "Mo", "Mo", "Mo", "Mo", "Mo", "Mo", "Mo", "Mo", "Mo", "Mo", "Mo", "Mo", "Mo", "Mo", "Mo", "Mo", "Mo", "Mo", "Mo", "Mo", "Mo", "Mo", "Mo", "Mo", "Mo", "Mo", "Mo", "Mo", "Mo", "Mo", "Mo", "Mo", "Mo", "Mo", "Mo", "Mo", "Mo", "Mo", "Mo", "Mo", "Mo", "Mo", "Mo", "Mo", "Mo", "Mo", "Mo", "Mo", "Mo", "Mo", "Mo", "Mo", "Mo", "Mo", "Mo", "Mo", "Mo", "Mo", "Mo", "Mo", "Mo", "Mo", "Mo", "Mo", "Mo", "Mo"], "positions_A": [[-11.709, -0.3, 19.795], [-12.364, 0.476, 17.555], [-11.812, 1.717, 21.046], [-11.503, 1.388, 15.537], [-13.708, 2.76, 20.114], [-13.683, 2.552, 17.706], [-13.625, 4.835, 21.162], [-13.454, 4.418, 16.358], [-15.259, 5.792, 19.81], [-15.34, 5.494, 17.348], [-15.332, 7.888, 20.766], [-15.593, 7.089, 15.672], [-10.065, 2.733, 19.894], [-10.427, 2.52, 17.465], [-9.905, 4.819, 20.894], [-10.15, 4.765, 16.411], [-11.834, 5.772, 20.025], [-11.926, 5.672, 17.595], [-11.731, 7.835, 21.07], [-12.196, 7.642, 16.413], [-13.418, 9.0, 19.947], [-13.63, 9.148, 17.533], [-13.615, 11.038, 21.061], [-13.147, 10.658, 15.753], [-8.151, 5.826, 19.708], [-8.202, 5.8, 17.235], [-8.122, 7.864, 20.738], [-8.53, 7.781, 15.847], [-10.026, 8.74, 19.795], [-10.16, 8.581, 17.334], [-10.019, 10.862, 20.794], [-10.025, 10.767, 16.529], [-11.856, 11.962, 19.902], [-11.937, 11.754, 17.476], [-11.77, 14.072, 20.866], [-11.955, 13.905, 16.581], [-4.559, 5.757, 19.496], [-3.516, 5.717, 17.26], [-4.632, 7.827, 20.566], [-4.279, 7.198, 15.657], [-6.42, 8.921, 19.422], [-5.704, 8.925, 16.893], [-6.464, 10.777, 21.016], [-6.512, 11.294, 15.774], [-8.128, 11.856, 19.885], [-8.098, 11.7, 17.46], [-8.201, 14.029, 20.738], [-8.414, 13.833, 16.544], [-10.015, 15.126, 19.784], [-10.158, 15.136, 17.375], [-9.906, 17.208, 20.74], [-10.488, 16.857, 15.822], [-2.437, 8.289, 14.216], [-5.243, 5.196, 14.218], [-1.095, 4.149, 14.221], [-8.284, 2.033, 14.179], [-4.219, 0.955, 14.193], [-0.056, 0.046, 14.208], [-7.219, -1.955, 14.216], [-6.645, 9.258, 14.363], [-9.614, 6.129, 14.209], [-10.676, 1.382, 13.321], [-4.808, 7.591, 13.339], [-9.553, -2.758, 13.369], [-7.729, 4.468, 13.408], [-3.582, 3.414, 13.356], [-8.349, -6.876, 13.3], [-6.555, 0.34, 13.321], [-2.377, -0.702, 13.369], [-5.374, -3.781, 13.406], [-10.132, 3.785, 12.433], [-4.172, 9.979, 12.433], [-8.94, -0.344, 12.433], [-7.152, 6.882, 12.433], [-2.98, 5.85, 12.433], [-7.748, -4.473, 12.433], [-5.96, 2.753, 12.433], [-1.788, 1.72, 12.433], [-4.768, -1.376, 12.433], [-5.96, -6.194, 11.51], [-8.94, -9.29, 11.51], [-8.344, 2.065, 11.51], [-2.98, -3.097, 11.51], [-2.384, 8.258, 11.51], [-7.152, -2.065, 11.51], [-5.364, 5.161, 11.51], [-1.192, 4.129, 11.51], [-4.172, 1.032, 11.51], [-5.364, -3.785, 10.498], [-8.344, -6.882, 10.498], [-7.748, 4.473, 10.498], [-2.384, -0.688, 10.498], [-10.728, 1.376, 10.498], [-6.556, 0.344, 10.498], [-4.768, 7.57, 10.498], [-9.536, -2.753, 10.498], [-3.576, 3.441, 10.498], [-4.768, -1.376, 9.6], [-7.748, -4.473, 9.6], [-7.152, 6.882, 9.6], [-1.788, 1.72, 9.6], [-10.132, 3.785, 9.6], [-5.96, 2.753, 9.6], [-4.172, 9.979, 9.6], [-8.94, -0.344, 9.6], [-2.98, 5.85, 9.6], [-4.172, 1.032, 8.556], [-7.152, -2.065, 8.556], [-2.98, -3.097, 8.556], [-1.192, 4.129, 8.556], [-5.96, -6.194, 8.556], [-5.364, 5.161, 8.556], [0.0, 0.0, 8.556], [-8.344, 2.065, 8.556], [-2.384, 8.258, 8.556], [-3.576, 3.441, 7.789], [-6.556, 0.344, 7.789], [-2.384, -0.688, 7.789], [-9.536, -2.753, 7.789], [-5.364, -3.785, 7.789], [-4.768, 7.57, 7.789], [-8.344, -6.882, 7.789], [-7.748, 4.473, 7.789], [-10.728, 1.376, 7.789], [-2.98, 5.85, 7.017], [-5.96, 2.753, 7.017], [-1.788, 1.72, 7.017], [-8.94, -0.344, 7.017], [-4.768, -1.376, 7.017], [-4.172, 9.979, 7.017], [-7.748, -4.473, 7.017], [-7.152, 6.882, 7.017], [-10.132, 3.785, 7.017]]}}, {"contact_thickness": "10 planes", "contact_strains": [-0.0333, -0.0333], "area_A2": 143.96, "weight": 0.5, "values": {"electron_barrier_eV": 1.082, "hole_barrier_eV": 2.192, "work_function_of_slab_underside_eV": 4.099, "vacuum_level_change_on_adding_sheet_eV": 0.472, "rigid_work_of_separation_J_per_m2": 2.594, "spacing_between_outer_planes_A": 1.871}, "largest_force_eV_per_A": 0.031, "structure_from_learned_potential": {"cell_A": [[-3.576, 12.387, 0.0], [-8.94, -9.291, 0.0], [0.0, 0.0, 28.888]], "symbols": ["Ga", "Ga", "S", "S", "Ga", "Ga", "S", "S", "Ga", "Ga", "S", "S", "Ga", "Ga", "S", "S", "Ga", "Ga", "S", "S", "Ga", "Ga", "S", "S", "Ga", "Ga", "S", "S", "Ga", "Ga", "S", "S", "Ga", "Ga", "S", "S", "Ga", "Ga", "S", "S", "Ga", "Ga", "S", "S", "Ga", "Ga", "S", "S", "Ga", "Ga", "S", "S", "Mo", "Mo", "Mo", "Mo", "Mo", "Mo", "Mo", "Mo", "Mo", "Mo", "Mo", "Mo", "Mo", "Mo", "Mo", "Mo", "Mo", "Mo", "Mo", "Mo", "Mo", "Mo", "Mo", "Mo", "Mo", "Mo", "Mo", "Mo", "Mo", "Mo", "Mo", "Mo", "Mo", "Mo", "Mo", "Mo", "Mo", "Mo", "Mo", "Mo", "Mo", "Mo", "Mo", "Mo", "Mo", "Mo", "Mo", "Mo", "Mo", "Mo", "Mo", "Mo", "Mo", "Mo", "Mo", "Mo", "Mo", "Mo", "Mo", "Mo", "Mo", "Mo", "Mo", "Mo", "Mo", "Mo", "Mo", "Mo", "Mo", "Mo", "Mo", "Mo", "Mo", "Mo", "Mo", "Mo", "Mo", "Mo", "Mo", "Mo", "Mo", "Mo", "Mo", "Mo", "Mo", "Mo", "Mo", "Mo", "Mo", "Mo"], "positions_A": [[-7.173, -5.477, 20.724], [-7.028, -5.44, 18.272], [-7.145, -3.419, 21.814], [-7.1, -3.302, 17.332], [-9.002, -2.434, 20.788], [-9.023, -2.443, 18.353], [-8.94, -0.334, 21.82], [-8.94, -0.347, 17.381], [-10.722, 0.769, 20.781], [-10.706, 0.785, 18.348], [-10.82, 2.812, 21.851], [-10.509, 2.442, 16.655], [-5.344, -2.33, 20.796], [-5.35, -2.112, 18.329], [-5.276, -0.283, 21.848], [-5.746, -0.37, 16.662], [-7.092, 0.655, 20.783], [-7.083, 0.634, 18.348], [-7.164, 2.759, 21.809], [-7.286, 2.731, 17.33], [-9.012, 3.773, 20.799], [-9.196, 3.641, 18.332], [-9.001, 5.858, 21.886], [-8.785, 5.77, 17.379], [-3.613, 0.639, 20.394], [-3.115, 0.894, 17.904], [-3.533, 2.705, 21.569], [-3.992, 3.173, 16.587], [-5.369, 3.764, 20.724], [-5.472, 3.865, 18.271], [-5.332, 5.805, 21.888], [-5.363, 6.026, 17.374], [-7.15, 6.886, 20.957], [-7.146, 6.875, 18.557], [-7.119, 9.009, 21.876], [-7.29, 8.849, 17.382], [0.074, 0.697, 20.394], [-0.384, 0.982, 17.896], [-0.07, 2.755, 21.57], [0.578, 2.924, 16.584], [-1.818, 3.858, 20.401], [-1.833, 3.301, 17.909], [-1.785, 5.758, 21.858], [-1.617, 6.188, 16.662], [-3.522, 6.837, 20.802], [-3.314, 6.731, 18.336], [-3.567, 8.948, 21.809], [-3.474, 8.842, 17.33], [-5.332, 9.998, 20.715], [-5.363, 9.846, 18.266], [-5.336, 12.119, 21.561], [-5.528, 11.464, 16.581], [-2.408, 8.223, 15.125], [-5.368, 5.141, 15.09], [-1.218, 4.125, 15.298], [-8.359, 2.109, 15.127], [-4.158, 1.016, 15.304], [0.005, 0.016, 15.303], [-7.108, -2.071, 15.127], [-2.961, -3.09, 15.093], [-5.975, -6.18, 15.094], [-10.763, 1.377, 14.307], [-4.783, 7.579, 14.278], [-9.516, -2.782, 14.306], [-7.734, 4.484, 14.275], [-3.553, 3.436, 14.237], [-8.361, -6.904, 14.239], [-6.539, 0.377, 14.307], [-2.395, -0.661, 14.235], [-5.363, -3.803, 14.276], [-10.132, 3.785, 13.404], [-4.172, 9.979, 13.404], [-8.94, -0.344, 13.404], [-7.152, 6.882, 13.404], [-2.98, 5.85, 13.404], [-7.748, -4.473, 13.404], [-5.96, 2.753, 13.404], [-1.788, 1.72, 13.404], [-4.768, -1.376, 13.404], [-5.96, -6.194, 12.458], [-8.94, -9.29, 12.458], [-8.344, 2.065, 12.458], [-2.98, -3.097, 12.458], [-2.384, 8.258, 12.458], [-7.152, -2.065, 12.458], [-5.364, 5.161, 12.458], [-1.192, 4.129, 12.458], [-4.172, 1.032, 12.458], [-5.364, -3.785, 11.47], [-8.344, -6.882, 11.47], [-7.748, 4.473, 11.47], [-2.384, -0.688, 11.47], [-10.728, 1.376, 11.47], [-6.556, 0.344, 11.47], [-4.768, 7.57, 11.47], [-9.536, -2.753, 11.47], [-3.576, 3.441, 11.47], [-4.768, -1.376, 10.542], [-7.748, -4.473, 10.542], [-7.152, 6.882, 10.542], [-1.788, 1.72, 10.542], [-10.132, 3.785, 10.542], [-5.96, 2.753, 10.542], [-4.172, 9.979, 10.542], [-8.94, -0.344, 10.542], [-2.98, 5.85, 10.542], [-4.172, 1.032, 9.58], [-7.152, -2.065, 9.58], [-2.98, -3.097, 9.58], [-1.192, 4.129, 9.58], [-5.96, -6.194, 9.58], [-5.364, 5.161, 9.58], [0.0, 0.0, 9.58], [-8.344, 2.065, 9.58], [-2.384, 8.258, 9.58], [-3.576, 3.441, 8.574], [-6.556, 0.344, 8.574], [-2.384, -0.688, 8.574], [-9.536, -2.753, 8.574], [-5.364, -3.785, 8.574], [-4.768, 7.57, 8.574], [-8.344, -6.882, 8.574], [-7.748, 4.473, 8.574], [-10.728, 1.376, 8.574], [-2.98, 5.85, 7.75], [-5.96, 2.753, 7.75], [-1.788, 1.72, 7.75], [-8.94, -0.344, 7.75], [-4.768, -1.376, 7.75], [-4.172, 9.979, 7.75], [-7.748, -4.473, 7.75], [-7.152, 6.882, 7.75], [-10.132, 3.785, 7.75], [-2.384, 8.258, 7.0], [-5.364, 5.161, 7.0], [-1.192, 4.129, 7.0], [-8.344, 2.065, 7.0], [-4.172, 1.032, 7.0], [0.0, 0.0, 7.0], [-7.152, -2.065, 7.0], [-2.98, -3.097, 7.0], [-5.96, -6.194, 7.0]]}, "structure_after_dft": {"cell_A": [[-3.576, 12.387, 0.0], [-8.94, -9.291, 0.0], [0.0, 0.0, 28.888]], "symbols": ["Ga", "Ga", "S", "S", "Ga", "Ga", "S", "S", "Ga", "Ga", "S", "S", "Ga", "Ga", "S", "S", "Ga", "Ga", "S", "S", "Ga", "Ga", "S", "S", "Ga", "Ga", "S", "S", "Ga", "Ga", "S", "S", "Ga", "Ga", "S", "S", "Ga", "Ga", "S", "S", "Ga", "Ga", "S", "S", "Ga", "Ga", "S", "S", "Ga", "Ga", "S", "S", "Mo", "Mo", "Mo", "Mo", "Mo", "Mo", "Mo", "Mo", "Mo", "Mo", "Mo", "Mo", "Mo", "Mo", "Mo", "Mo", "Mo", "Mo", "Mo", "Mo", "Mo", "Mo", "Mo", "Mo", "Mo", "Mo", "Mo", "Mo", "Mo", "Mo", "Mo", "Mo", "Mo", "Mo", "Mo", "Mo", "Mo", "Mo", "Mo", "Mo", "Mo", "Mo", "Mo", "Mo", "Mo", "Mo", "Mo", "Mo", "Mo", "Mo", "Mo", "Mo", "Mo", "Mo", "Mo", "Mo", "Mo", "Mo", "Mo", "Mo", "Mo", "Mo", "Mo", "Mo", "Mo", "Mo", "Mo", "Mo", "Mo", "Mo", "Mo", "Mo", "Mo", "Mo", "Mo", "Mo", "Mo", "Mo", "Mo", "Mo", "Mo", "Mo", "Mo", "Mo", "Mo", "Mo", "Mo", "Mo", "Mo", "Mo"], "positions_A": [[-7.18, -5.453, 20.728], [-6.953, -5.316, 18.316], [-7.16, -3.404, 21.812], [-6.99, -3.188, 17.378], [-9.014, -2.452, 20.762], [-9.002, -2.449, 18.322], [-8.94, -0.344, 21.756], [-8.939, -0.344, 17.347], [-10.729, 0.774, 20.762], [-10.731, 0.763, 18.322], [-10.873, 2.82, 21.796], [-10.556, 2.43, 16.673], [-5.325, -2.338, 20.842], [-5.207, -2.025, 18.405], [-5.234, -0.253, 21.798], [-5.728, -0.332, 16.67], [-7.077, 0.645, 20.761], [-7.083, 0.653, 18.322], [-7.182, 2.728, 21.807], [-7.446, 2.764, 17.375], [-9.023, 3.783, 20.839], [-9.345, 3.726, 18.401], [-9.026, 5.872, 21.896], [-8.789, 5.805, 17.405], [-3.61, 0.589, 20.203], [-3.081, 0.772, 17.678], [-3.516, 2.657, 21.401], [-4.195, 3.15, 16.635], [-5.395, 3.737, 20.726], [-5.623, 3.863, 18.314], [-5.342, 5.764, 21.898], [-5.402, 6.004, 17.405], [-7.152, 6.882, 20.998], [-7.152, 6.882, 18.606], [-7.089, 9.008, 21.899], [-7.266, 8.836, 17.404], [0.1, 0.709, 20.2], [-0.327, 1.085, 17.675], [-0.113, 2.746, 21.4], [0.657, 3.103, 16.631], [-1.858, 3.862, 20.208], [-1.961, 3.312, 17.685], [-1.775, 5.692, 21.799], [-1.594, 6.16, 16.672], [-3.534, 6.813, 20.842], [-3.321, 6.556, 18.404], [-3.54, 8.934, 21.811], [-3.436, 8.681, 17.377], [-5.306, 9.975, 20.727], [-5.299, 9.709, 18.315], [-5.314, 12.144, 21.397], [-5.386, 11.302, 16.638], [-2.397, 8.183, 15.157], [-5.385, 5.134, 15.119], [-1.173, 4.166, 15.253], [-8.401, 2.114, 15.156], [-4.214, 1.032, 15.253], [0.024, -0.035, 15.252], [-7.08, -2.039, 15.157], [-2.945, -3.102, 15.118], [-5.974, -6.161, 15.118], [-10.75, 1.353, 14.302], [-4.779, 7.576, 14.298], [-9.504, -2.761, 14.302], [-7.737, 4.48, 14.298], [-3.54, 3.456, 14.303], [-8.349, -6.921, 14.304], [-6.565, 0.376, 14.302], [-2.416, -0.664, 14.307], [-5.364, -3.798, 14.298], [-10.132, 3.785, 13.389], [-4.172, 9.979, 13.389], [-8.94, -0.344, 13.389], [-7.152, 6.882, 13.389], [-2.98, 5.85, 13.389], [-7.748, -4.473, 13.389], [-5.96, 2.753, 13.389], [-1.788, 1.72, 13.389], [-4.768, -1.376, 13.389], [-5.96, -6.194, 12.449], [-8.94, -9.29, 12.449], [-8.344, 2.065, 12.449], [-2.98, -3.097, 12.449], [-2.384, 8.258, 12.449], [-7.152, -2.065, 12.449], [-5.364, 5.161, 12.449], [-1.192, 4.129, 12.449], [-4.172, 1.032, 12.449], [-5.364, -3.785, 11.486], [-8.344, -6.882, 11.486], [-7.748, 4.473, 11.486], [-2.384, -0.688, 11.486], [-10.728, 1.376, 11.486], [-6.556, 0.344, 11.486], [-4.768, 7.57, 11.486], [-9.536, -2.753, 11.486], [-3.576, 3.441, 11.486], [-4.768, -1.376, 10.538], [-7.748, -4.473, 10.538], [-7.152, 6.882, 10.538], [-1.788, 1.72, 10.538], [-10.132, 3.785, 10.538], [-5.96, 2.753, 10.538], [-4.172, 9.979, 10.538], [-8.94, -0.344, 10.538], [-2.98, 5.85, 10.538], [-4.172, 1.032, 9.589], [-7.152, -2.065, 9.589], [-2.98, -3.097, 9.589], [-1.192, 4.129, 9.589], [-5.96, -6.194, 9.589], [-5.364, 5.161, 9.589], [0.0, 0.0, 9.589], [-8.344, 2.065, 9.589], [-2.384, 8.258, 9.589], [-3.576, 3.441, 8.614], [-6.556, 0.344, 8.614], [-2.384, -0.688, 8.614], [-9.536, -2.753, 8.614], [-5.364, -3.785, 8.614], [-4.768, 7.57, 8.614], [-8.344, -6.882, 8.614], [-7.748, 4.473, 8.614], [-10.728, 1.376, 8.614], [-2.98, 5.85, 7.792], [-5.96, 2.753, 7.792], [-1.788, 1.72, 7.792], [-8.94, -0.344, 7.792], [-4.768, -1.376, 7.792], [-4.172, 9.979, 7.792], [-7.748, -4.473, 7.792], [-7.152, 6.882, 7.792], [-10.132, 3.785, 7.792], [-2.384, 8.258, 7.021], [-5.364, 5.161, 7.021], [-1.192, 4.129, 7.021], [-8.344, 2.065, 7.021], [-4.172, 1.032, 7.021], [0.0, 0.0, 7.021], [-7.152, -2.065, 7.021], [-2.98, -3.097, 7.021], [-5.96, -6.194, 7.021]]}}], "notes_on_the_results": {"notes": ["in the first cell, the atoms of the sheet's lowest plane lie from 1.31 to 2.36 Å over the contact's top plane, and the barriers are means over places that differ by up to 0.66 eV", "in the second cell, the atoms of the sheet's lowest plane lie from 1.46 to 2.23 Å over the contact's top plane, and the barriers are means over places that differ by up to 0.71 eV", "a bond in the sheet has changed by over 10%, so the barriers only say where the free sheet's edges would lie"]}, "run_times": ["starting structure from the learned potential PET-MAD, 2 runs (133 to 142 atoms): 156 to 164 s each on 16 vCPUs (AMD EPYC, Intel Xeon).", "r²SCAN+rVV10 relaxation in our DFT code, 2 runs (133 to 142 atoms): 583 to 2,157 s each on 60 vCPUs (AMD EPYC).", "r²SCAN+rVV10 single point in our DFT code, 2 runs (133 to 142 atoms): 206 to 207 s each on 60 vCPUs (AMD EPYC).", "r²SCAN+rVV10 single points on the whole and its two parts in our DFT code, 2 runs (133 to 142 atoms): 246 to 332 s each on 60 vCPUs (AMD EPYC).", "single point in r²SCAN+rVV10, in our DFT code, 2 runs (81 to 90 atoms): 125 to 132 s each on 16 vCPUs (AMD EPYC)."]}